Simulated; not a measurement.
{"what": "The passage of one Hf atom through monolayer 1T-HfS₂ with no defect.", "series": ["Metals through monolayer 1T-HfS₂ with no defect (the metal changes)", "Hf through openings in monolayer 1T-HfS₂ (the opening changes)", "Hf through sheets with no defect (the sheet changes)"], "method": "Plane-wave PAW DFT in our DFT code, with a smooth cutoff about 330 eV, Gaussian smearing of 0.01 eV, a dipole correction and a search for lower electronic states at each minimum and top. Structures, and every value that names no other method, are from r²SCAN+rVV10 on Γ alone, at its own lattice constant. The values of HSE06+rVV10, rev-vdW-DF2, RPBE are single points at those structures, and not their own minima or saddles. HSE06's rVV10 has our DFT code's own fitted damping. RPBE has no dispersion. Each value under energies includes the change that r²SCAN+rVV10 gave on a Γ-centred 3×3 k-mesh. The periodic cell is neutral, with one guest, and the sheet free-standing, with no substrate, metal film or field. Energies are static, with no zero-point or thermal terms, and with collinear spin and no spin–orbit coupling.", "search": "The learned potential PET-MAD-S 1.6 proposed the structures: it dropped the atom on up to ten spots of each face (or of one, where they're alike) and put it at 16 random places in the sheet, all within 2.4 Å of the cell's middle, and relaxed 4 ways through, of which 1 had its minima relaxed in DFT. The minima and tops given here were then relaxed in r²SCAN+rVV10, with every atom free and the cell fixed, the tops by a climbing elastic band. The atom was also dropped on any of the usual sites that those lacked in r²SCAN+rVV10 itself. The path is the lowest over all those hops, which may be joined through copies by symmetry. Hops that looked far lower than the highest weren't climbed. No path was tried on which the atom stays behind in place of one of the sheet's, so a lower route may exist.", "lab_check": "The barriers are unchecked, as we found no measured one for a metal's passage through a known opening. Against related measurements, mostly on supported sheets or bulk crystals, r²SCAN+rVV10 missed two of our marks. Taking a top under the free atom's energy plus 0.3 eV as passable, it gave 4 of 5 reported outcomes (3 of them inferred with DFT's help), but not the only one that was blocked, Au at bilayer silica. For K on graphene it gave a binding 46% (0.46 eV) stronger, and a height just over 7% lower, than those on graphite, against marks of 25% and 7%. It met our marks on 6 bond lengths in graphene's holes (1.2% off on average; 4 are EXAFS fits of N-doped carbon powders) and on adatoms' sites and magnetism (5 of 6 right, but not Co's site).", "known_errors": "The search can miss a lower path or minimum. A second one, with other random starts and twice the effort, moved 5 of 58 random cases' barriers by over 0.1 eV: one down by 0.4 eV (53%), and four up by 8 to 14%. Another learned potential led DFT to a barrier over 0.1 eV lower in 2 of 27 (by 4 to 5%), and to such a deeper minimum in 1 of 28 (by 7% of its binding). Cells about twice as large moved 10 barriers by 0.05 eV on average (1.5% of their mean, but 45% of the smallest), and their binding energies by up to 7%, though the cases that depend most on the k-mesh weren't among them. In 4 cases VASP, on the same structures, differed by up to 0.02 eV in the barrier (at most 8%) and up to 0.13 eV in the binding energy (29% of that one).", "definitions": "A minimum counts if the guest has pulled none of the sheet's atoms from its place, or else only where no other was found. A landing is the lowest such one that an atom dropped from that side relaxed into, which can lie within the sheet, or at which the proposed paths stopped at over 1.9 Å from the middle on that side, if the way from there has the same top. A barrier is the path's top over that landing, so it leaves out the energy to get away again afterwards. The binding energy is the free atom's and the empty sheet's, less that of the deepest minimum that counts, which needn't lie on the path. A height is over the sheet's middle plane, as that lies about the atom. The solid metal is hcp Hf.", "doubts": ["Some of these results are doubtful; see the notes after them."], "empty_sheet": {"cell": "Hf16S32", "unstrained_lattice_constant_A": 3.633, "faces_are_alike": true, "widest_straight_channel_radius_to_the_nuclei_A": 1.21, "cell_moment_muB": {"r²SCAN+rVV10": 0.0, "HSE06+rVV10": 0.0, "rev-vdW-DF2": 0.0, "RPBE": 0.0}, "highest_filled_and_lowest_empty_level_from_the_upper_vacuum_eV": {"r²SCAN+rVV10": [-6.69, -5.09], "HSE06+rVV10": [-7.04, -4.94]}}, "free_atom_moment_muB": {"r²SCAN+rVV10": 2.0, "HSE06+rVV10": 2.0, "rev-vdW-DF2": 2.0, "RPBE": 2.0}, "energies": {"barrier_from_above_eV": {"r²SCAN+rVV10": 2.71, "HSE06+rVV10": 2.65, "rev-vdW-DF2": 2.38, "RPBE": 2.38}, "binding_energy_eV": {"r²SCAN+rVV10": 4.78, "HSE06+rVV10": 4.67, "rev-vdW-DF2": 4.92, "RPBE": 4.19}, "top_over_the_free_atom_eV": {"r²SCAN+rVV10": -2.06, "HSE06+rVV10": -2.02, "rev-vdW-DF2": -2.54, "RPBE": -1.81}, "deepest_minimum_over_the_solid_metal_eV": {"r²SCAN+rVV10": 1.91}, "top_over_the_solid_metal_eV": {"r²SCAN+rVV10": 4.62}}, "agreement": {"barrier_from_above": "The 4 functionals span 0.33 eV (12% of r²SCAN+rVV10's value), and agree on the sign.", "binding_energy": "The 4 functionals span 0.73 eV (15% of r²SCAN+rVV10's value), and agree on the sign.", "top_over_the_free_atom": "The 4 functionals span 0.73 eV (35% of r²SCAN+rVV10's value), and agree on the sign."}, "rates": {"about": "log₁₀ of the passages a second of an atom at the upper landing, by Arrhenius's law with an assumed, and not calculated, attempt frequency of 10¹³ per second. It leaves out getting away on the far side, and the atom's leaving by easier ways.", "at_100_C": {"r²SCAN+rVV10": -23.6, "HSE06+rVV10": -22.8, "rev-vdW-DF2": -19.1, "RPBE": -19.1, "spread_in_decades": 4.5}, "at_400_C": {"r²SCAN+rVV10": -7.3, "HSE06+rVV10": -6.8, "rev-vdW-DF2": -4.8, "RPBE": -4.8, "spread_in_decades": 2.5}}, "landing_from_above": {"height_A": 2.4, "nearest_neighbours_A": {"S": [2.38, 2.38, 2.38], "Hf": [3.14, 3.29, 3.29]}, "guest_hirshfeld_moment_muB": 0.72, "guest_bader_charge_e": 1.54, "largest_move_of_a_sheet_atom_A": 0.15, "cell_moment_muB": {"r²SCAN+rVV10": 2.0, "HSE06+rVV10": 2.0, "rev-vdW-DF2": 2.0, "RPBE": 2.0}, "highest_filled_and_lowest_empty_level_from_the_upper_vacuum_eV": {"r²SCAN+rVV10": [-4.87, -4.6], "HSE06+rVV10": [-4.95, -4.39]}}, "top_of_the_path": {"height_A": 0.63, "nearest_neighbours_A": {"S": [2.45, 2.48, 2.57, 2.69, 2.79], "Hf": [2.74, 2.89, 3.35, 3.43]}, "guest_hirshfeld_moment_muB": 0.17, "guest_bader_charge_e": 1.76, "sheet_bonds_opened": ["Hf–S from 2.54 to 4.94 Å", "Hf–S from 2.54 to 4.08 Å"], "largest_move_of_a_sheet_atom_A": 1.51, "cell_moment_muB": {"r²SCAN+rVV10": 2.0, "HSE06+rVV10": 2.0, "rev-vdW-DF2": 2.0, "RPBE": 2.0}, "about_the_moments": "On the finer k-mesh r²SCAN+rVV10 gives the cell 1.16 μB, so these moments, and the splitting of any levels, come partly from the coarser one.", "highest_filled_and_lowest_empty_level_from_the_upper_vacuum_eV": {"r²SCAN+rVV10": [-4.99, -4.83], "HSE06+rVV10": [-5.04, -4.68]}, "energy_of_bending_the_sheet_alone_eV": 5.54}, "path": {"about": "From above to below, in r²SCAN+rVV10, without the finer mesh. Energies count from the landing from above, and the images' include the smearing's entropy.", "steps": [{"minimum_eV": 0.0, "height_A": 2.4, "nearest_neighbours_A": {"S": [2.38, 2.38, 2.38], "Hf": [3.14, 3.29, 3.29]}}, {"hop": "a copy of another by symmetry", "top_eV": 2.55, "images_height_A": [2.4, 1.73, 1.57, 1.53, 1.5, 1.24, 1.02, 0.63, -0.0], "images_eV": [0.0, 0.34, 0.38, 0.55, 0.96, 1.92, 2.2, 2.55, 2.18], "images_cell_moment_muB": [2.0, 0.0, 0.0, 0.0, 0.0, 0.0, 2.0, 2.0, 2.0]}, {"minimum_eV": 2.18, "height_A": 0.0, "nearest_neighbours_A": {"S": [2.5, 2.5, 2.69, 2.69, 2.75, 2.75], "Hf": [2.76, 2.76, 3.3, 3.3]}}, {"hop": "climbed", "top_eV": 2.55, "images_height_A": [0.0, -0.63, -1.02, -1.24, -1.5, -1.53, -1.57, -1.73, -2.4], "images_eV": [2.18, 2.55, 2.2, 1.92, 0.96, 0.55, 0.38, 0.34, 0.0], "images_cell_moment_muB": [2.0, 2.0, 2.0, 0.0, 0.0, 0.0, 0.0, 0.0, 2.0]}, {"minimum_eV": 0.0, "height_A": -2.4, "nearest_neighbours_A": {"S": [2.38, 2.38, 2.38], "Hf": [3.14, 3.29, 3.29]}}]}, "structures": {"about": "Cartesian positions in Å, from r²SCAN+rVV10, of the guest and of 24 of the sheet's atoms about its way.", "cell": [[14.533, 0.0, 0.0], [-7.267, 12.586, 0.0], [0.0, 0.0, 17.0]], "empty": ["Hf -0.91 1.57 0.00", "S 0.91 0.52 1.44", "S -0.91 -0.52 -1.44", "Hf -2.73 4.72 0.00", "S -0.91 3.67 1.44", "S -2.72 2.62 -1.44", "Hf 0.91 -1.57 0.00", "S 2.73 -2.62 1.44", "S 0.91 -3.67 -1.44", "Hf 2.72 1.57 0.00", "S 4.54 0.53 1.44", "S 2.73 -0.52 -1.44", "Hf 0.91 4.72 0.00", "S 2.72 3.67 1.44", "S 0.91 2.62 -1.44", "Hf 4.54 -1.57 0.00", "S -4.54 -2.62 1.44", "Hf -4.54 1.57 0.00", "S -2.73 0.53 1.44", "S -4.54 -0.52 -1.44", "Hf -0.91 -4.72 0.00", "Hf -2.72 -1.57 0.00", "S -0.91 -2.62 1.44", "S -2.72 -3.67 -1.44"], "landing_from_above": ["Hf -0.86 -0.55 2.39", "Hf -0.90 1.61 -0.08", "S 1.01 0.61 1.50", "S -0.89 -0.53 -1.46", "Hf -2.73 4.74 0.02", "S -0.90 3.64 1.44", "S -2.73 2.63 -1.44", "Hf 0.89 -1.56 0.00", "S 2.70 -2.61 1.47", "S 0.93 -3.67 -1.46", "Hf 2.76 1.57 -0.06", "S 4.54 0.53 1.45", "S 2.74 -0.54 -1.46", "Hf 0.93 4.72 0.02", "S 2.74 3.67 1.43", "S 0.92 2.63 -1.47", "Hf 4.51 -1.56 0.00", "S -4.51 -2.61 1.44", "Hf -4.60 1.61 -0.05", "S -2.78 0.55 1.50", "S -4.55 -0.52 -1.44", "Hf -0.89 -4.75 -0.06", "Hf -2.76 -1.60 -0.08", "S -0.94 -2.75 1.51", "S -2.73 -3.68 -1.47"], "top_of_the_path": ["Hf -0.30 0.34 0.52", "Hf -1.47 1.99 -1.34", "S 1.43 0.33 2.30", "S -0.98 -0.39 -1.85", "Hf -2.86 4.76 -0.20", "S -1.09 3.33 0.92", "S -3.41 3.09 -2.17", "Hf 1.45 -1.90 1.06", "S 3.28 -3.01 2.03", "S 1.06 -3.45 -0.94", "Hf 2.93 1.51 0.58", "S 4.83 0.45 1.77", "S 2.59 -0.65 -0.75", "Hf 0.90 4.66 0.03", "S 2.66 3.77 1.65", "S 1.02 2.21 -1.08", "Hf 4.72 -1.65 0.28", "S -4.45 -2.52 1.18", "Hf -4.75 1.68 -0.46", "S -2.71 0.77 0.67", "S -4.73 -0.50 -1.83", "Hf -0.88 -4.67 0.09", "Hf -2.87 -1.53 -0.54", "S -1.04 -2.12 1.29", "S -2.64 -3.77 -1.58"]}, "notes_on_the_results": {"doubts": ["The finer k-mesh moved r²SCAN+rVV10's binding energy from 5.32 to 4.78 eV, so it probably depends on the cell's size too."]}, "run_times": ["relaxation with r²SCAN+rVV10 in our DFT code (3 atoms): 8 s on 8 vCPUs (AMD EPYC).", "starting structures, relaxed by the learned potential PET-MAD-S 1.6 (48 atoms): 26 s on 4 vCPUs (AMD EPYC).", "r²SCAN+rVV10 relaxations in our DFT code, with searches for lower electronic states, 8 runs (48 to 49 atoms): 41 to 662 s each on 16 vCPUs (AMD EPYC, AMD EPYC 9755, Intel Xeon).", "a search for resting places and paths, by the learned potential PET-MAD-S 1.6 (49 atoms): 731 s on 8 vCPUs (AMD EPYC).", "r²SCAN+rVV10 climbing elastic band in our DFT code, with a search for lower electronic states at its top, 2 runs (49 atoms): 942 to 1,429 s each on 16 vCPUs (Intel Xeon).", "single points in our DFT code, with searches for lower electronic states, by r²SCAN+rVV10, rev-vdW-DF2, RPBE, 4 runs (1 to 49 atoms): 61 to 1,081 s each on 16 vCPUs (AMD EPYC, Intel Xeon).", "HSE06+rVV10 single point in our DFT code, started from r²SCAN+rVV10's, with searches for lower electronic states, 2 runs (49 atoms): 37 to 40 s each on one H100.", "single points in our DFT code, with searches for lower electronic states, by r²SCAN+rVV10 (48 atoms): 79 s on 16 vCPUs (Intel Xeon).", "HSE06+rVV10 single point in our DFT code, started from r²SCAN+rVV10's, with searches for lower electronic states, 2 runs (1 to 48 atoms): 17 to 24 s each on one H200.", "r²SCAN+rVV10 relaxation of the solid metal in our DFT code (2 atoms): 21 s on 8 vCPUs (AMD EPYC)."]}